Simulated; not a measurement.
{"material": "amorphous Ge₀.₉Sm₀.₁O₁.₉₅ on GaN", "family": "amorphous insulators on GaN and silicon carbide", "design": {"channel": "GaN", "host": "Ge", "guest": "Sm", "share": 0.1, "nitrogen": 0}, "what": "one cell of amorphous Ge₀.₉Sm₀.₁O₁.₉₅", "formula": "Sm4Ge34O74", "method": "Quenched from the melt with the learned potential PET-MAD, which also gave the vibrations, and relaxed with its cell in r²SCAN (our DFT code). The gap with vibrations is from one snapshot, so its difference from the gap at rest is noisy. A gap is at Γ. It passes over one filled level for every 20 anions, and up to as many empty ones that are spread over fewer than ten atoms. The optical permittivity is from r²SCAN in VASP.", "check_against_measurements": {"summary": "Barriers for holes were compared with 18 photoemission values from three groups, mostly of simple oxides on GaN. A change of insulator within one group's values was 0.63 eV off, against 1.03 eV for predicting no change, but among the metal oxides alone it was hardly better than predicting no change. Barriers for electrons failed the same check (1.6 eV off, no better than no change), and oxynitrides, the interface's own dipole and the other properties are unchecked.", "properties": {"barrier for holes": {"bar": "missed, with an error in a change of 0.63 eV, where 0.5 was allowed and predicting no change gives 1.03", "least_change_taken_as_resolved": "0.65 eV"}}, "failed": {"barrier for electrons": "an error in a change of 1.63 eV, against a bar of 0.50 and 1.60 for predicting no change"}}, "known_limit": "Against 12 measured cases on GaN and SiC, ten of this method's conduction edges were within about 0.8 eV, as often high as low. MgO's was about 3 eV too low, and that of an oxide of Al and Ti 1.5 eV too high. So a change in the barrier for electrons between insulators was no better than predicting none. Where our DFT code holds a lanthanide's 4f shell in the core, it uses pslibrary's PAW files with an added f projector. That projector was set by agreement with VASP, so a repeat in VASP isn't wholly independent.", "caveats": ["The learned potential treated Sm as Y. DFT has Sm with its 4f shell in the core, so the edges leave out any 4f levels.", "By our own rule, a cell is partly crystallised if its cations' strongest Bragg peak is over half a perfect crystal's. Glassy ones have 0.15 to 0.4 of it, and some lie between.", "The hybrid's gaps of these glasses can miss those of real films by about 2 eV either way. Silica's is 9.9 eV against a measured 8.9 (Afanas'ev and Stesmans, 2000), and MgO's barriers on GaN are 2.3 eV for holes and 0.1 for electrons, against a measured 1.2 and 2.8 (Supardan and colleagues, 2019)."], "quench_ps": 15.0, "partly_crystallised": false, "density_g_cm3": 4.318, "optical_permittivity_zz": 2.906, "gap_ev": {"r2scan": 3.545, "hse06": 4.731, "dielectric_dependent_pbe0": 6.47, "dielectric_dependent_pbe0_with_vibrations": 6.053}, "cations": {"Ge": {"anions_around": 4.147, "median_bond_angstrom": 1.758}, "Sm": {"anions_around": 6.75, "median_bond_angstrom": 2.396}}, "largest_force_left_ev_angstrom": 0.033, "structure_from_learned_potential": {"lattice_angstrom": [[11.753, 0.0, 0.0], [0.0, 11.753, 0.0], [0.0, 0.0, 11.753]], "sites_fractional": [["Sm", 0.8538, 0.0068, 0.0425], ["Ge", 0.8867, 0.3088, 0.5921], ["O", 0.1987, 0.2138, 0.4408], ["Ge", 0.9003, 0.634, 0.2509], ["O", 0.2078, 0.2943, 0.0966], ["O", 0.3069, 0.6932, 0.8529], ["O", 0.6856, 0.4339, 0.3013], ["Ge", 0.7282, 0.0587, 0.3274], ["Sm", 0.8381, 0.8719, 0.7799], ["O", 0.4228, 0.8209, 0.3587], ["Ge", 0.0478, 0.8485, 0.2833], ["O", 0.8666, 0.5434, 0.1361], ["O", 0.4025, 0.508, 0.4968], ["O", 0.5137, 0.3689, 0.9034], ["O", 0.2463, 0.6585, 0.4038], ["O", 0.2602, 0.4297, 0.3141], ["O", 0.6426, 0.9937, 0.0015], ["O", 0.2386, 0.0561, 0.1373], ["O", 0.8824, 0.5615, 0.3787], ["Ge", 0.7123, 0.3069, 0.2255], ["O", 0.6671, 0.1949, 0.3098], ["O", 0.478, 0.7591, 0.7242], ["O", 0.9498, 0.5768, 0.8295], ["Ge", 0.0643, 0.7996, 0.9211], ["O", 0.5004, 0.9394, 0.5801], ["Ge", 0.0088, 0.6444, 0.7122], ["O", 0.2345, 0.5432, 0.1095], ["O", 0.0605, 0.0414, 0.5113], ["O", 0.427, 0.2678, 0.4891], ["O", 0.8244, 0.1827, 0.6458], ["O", 0.4315, 0.1738, 0.7709], ["Ge", 0.2837, 0.8016, 0.4084], ["Sm", 0.5337, 0.0195, 0.8437], ["Ge", 0.1929, 0.4224, 0.1806], ["O", 0.7854, 0.0127, 0.2028], ["O", 0.7631, 0.4683, 0.8906], ["Ge", 0.1218, 0.0046, 0.0633], ["Ge", 0.1193, 0.1682, 0.5609], ["O", 0.7033, 0.542, 0.5303], ["Ge", 0.338, 0.1828, 0.4051], ["Ge", 0.31, 0.1853, 0.1298], ["O", 0.3807, 0.0389, 0.4035], ["O", 0.6536, 0.9154, 0.7522], ["O", 0.5552, 0.6081, 0.8768], ["O", 0.02, 0.1033, 0.0161], ["O", 0.616, 0.9698, 0.371], ["Ge", 0.7709, 0.47, 0.4183], ["O", 0.8598, 0.4215, 0.6854], ["O", 0.2709, 0.8478, 0.5504], ["Ge", 0.509, 0.3184, 0.0427], ["Ge", 0.9352, 0.412, 0.1216], ["O", 0.8824, 0.922, 0.6201], ["O", 0.1368, 0.5811, 0.6699], ["O", 0.2974, 0.0923, 0.6013], ["Ge", 0.9272, 0.9778, 0.4941], ["Ge", 0.6933, 0.6882, 0.1186], ["O", 0.2438, 0.1479, 0.9024], ["Ge", 0.9074, 0.4287, 0.8352], ["Ge", 0.7958, 0.1763, 0.7903], ["O", 0.9139, 0.6679, 0.5975], ["Ge", 0.4771, 0.9552, 0.3239], ["O", 0.8237, 0.0469, 0.8543], ["O", 0.7881, 0.7291, 0.2247], ["O", 0.7443, 0.7073, 0.9788], ["O", 0.1155, 0.6759, 0.9812], ["O", 0.8856, 0.2705, 0.8614], ["O", 0.1619, 0.9084, 0.9568], ["O", 0.0624, 0.3796, 0.7801], ["O", 0.4785, 0.8566, 0.9445], ["O", 0.0259, 0.2851, 0.5535], ["Ge", 0.4652, 0.5622, 0.1343], ["Ge", 0.7648, 0.6545, 0.6035], ["O", 0.0316, 0.7828, 0.7714], ["O", 0.348, 0.9713, 0.7648], ["O", 0.4311, 0.1904, 0.0414], ["O", 0.817, 0.3386, 0.4646], ["O", 0.645, 0.2977, 0.0931], ["Ge", 0.1831, 0.4616, 0.7479], ["O", 0.6438, 0.1919, 0.8054], ["Ge", 0.5816, 0.8337, 0.6495], ["Ge", 0.3547, 0.9535, 0.6105], ["O", 0.189, 0.8739, 0.3194], ["Ge", 0.5484, 0.9058, 0.0745], ["O", 0.3984, 0.6481, 0.0305], ["Ge", 0.3359, 0.5456, 0.3687], ["O", 0.5215, 0.3808, 0.667], ["O", 0.3647, 0.2201, 0.2628], ["O", 0.7457, 0.6812, 0.7527], ["O", 0.0292, 0.7052, 0.2438], ["Ge", 0.5267, 0.2886, 0.7815], ["O", 0.8279, 0.0723, 0.436], ["O", 0.9488, 0.8704, 0.3903], ["Ge", 0.4522, 0.7197, 0.8713], ["O", 0.4309, 0.4171, 0.12], ["O", 0.9298, 0.8581, 0.953], ["O", 0.2408, 0.4779, 0.8855], ["O", 0.44, 0.5957, 0.2757], ["Sm", 0.0891, 0.2465, 0.9121], ["O", 0.8539, 0.2987, 0.1759], ["O", 0.679, 0.7693, 0.557], ["Ge", 0.2515, 0.6066, 0.9694], ["O", 0.0267, 0.9353, 0.1615], ["O", 0.6142, 0.5623, 0.1148], ["Ge", 0.2812, 0.1156, 0.7619], ["O", 0.0492, 0.4217, 0.2166], ["O", 0.5862, 0.7868, 0.1507], ["O", 0.2789, 0.3781, 0.6662], ["Ge", 0.4005, 0.3844, 0.5767], ["O", 0.9868, 0.4022, 0.9838], ["O", 0.1393, 0.1631, 0.7146], ["Ge", 0.7036, 0.6023, 0.8773], ["O", 0.4665, 0.9803, 0.1752]]}, "structure_after_r2scan": {"lattice_angstrom": [[11.64, 0.096, -0.044], [0.096, 12.025, -0.242], [-0.044, -0.242, 11.696]], "sites_fractional": [["Sm", 0.851, 0.0048, 0.0419], ["Ge", 0.8892, 0.3069, 0.5922], ["O", 0.2001, 0.2153, 0.44], ["Ge", 0.8982, 0.6336, 0.2617], ["O", 0.2117, 0.2949, 0.0902], ["O", 0.3056, 0.6925, 0.8582], ["O", 0.6894, 0.4296, 0.3028], ["Ge", 0.7311, 0.0598, 0.3276], ["Sm", 0.8395, 0.8708, 0.7644], ["O", 0.4284, 0.8258, 0.3574], ["Ge", 0.0507, 0.8468, 0.2745], ["O", 0.8635, 0.5415, 0.1458], ["O", 0.3985, 0.5056, 0.5044], ["O", 0.5081, 0.3731, 0.9063], ["O", 0.2522, 0.6619, 0.4078], ["O", 0.2618, 0.432, 0.3151], ["O", 0.6442, 0.9834, 0.0086], ["O", 0.24, 0.0587, 0.1371], ["O", 0.8869, 0.5601, 0.3867], ["Ge", 0.7171, 0.3047, 0.223], ["O", 0.6731, 0.1924, 0.2979], ["O", 0.4718, 0.7562, 0.7161], ["O", 0.9487, 0.5778, 0.8306], ["Ge", 0.0692, 0.7981, 0.9185], ["O", 0.4931, 0.9349, 0.5736], ["Ge", 0.0077, 0.6388, 0.7133], ["O", 0.2238, 0.5388, 0.1087], ["O", 0.0725, 0.0415, 0.5145], ["O", 0.4288, 0.2684, 0.4812], ["O", 0.8146, 0.1908, 0.6412], ["O", 0.4253, 0.1814, 0.7721], ["Ge", 0.288, 0.8014, 0.4017], ["Sm", 0.5338, 0.0291, 0.8549], ["Ge", 0.1955, 0.4212, 0.1795], ["O", 0.7862, 0.9924, 0.2097], ["O", 0.7607, 0.4717, 0.8879], ["Ge", 0.1251, 0.0031, 0.06], ["Ge", 0.1328, 0.1662, 0.5648], ["O", 0.7011, 0.5379, 0.5308], ["Ge", 0.3381, 0.1862, 0.393], ["Ge", 0.3116, 0.1822, 0.1153], ["O", 0.3769, 0.0441, 0.3981], ["O", 0.6451, 0.9147, 0.7512], ["O", 0.5507, 0.6141, 0.8796], ["O", 0.0212, 0.1001, 0.0171], ["O", 0.6151, 0.9842, 0.3786], ["Ge", 0.7774, 0.4673, 0.4198], ["O", 0.8624, 0.4231, 0.6834], ["O", 0.2636, 0.8563, 0.5419], ["Ge", 0.5089, 0.321, 0.0433], ["Ge", 0.9345, 0.4139, 0.1238], ["O", 0.8854, 0.9376, 0.6107], ["O", 0.1316, 0.5689, 0.664], ["O", 0.291, 0.0957, 0.6032], ["Ge", 0.9363, 0.988, 0.4879], ["Ge", 0.6901, 0.6825, 0.1276], ["O", 0.2493, 0.1387, 0.9169], ["Ge", 0.9072, 0.4318, 0.835], ["Ge", 0.793, 0.1798, 0.7869], ["O", 0.9057, 0.677, 0.6072], ["Ge", 0.4782, 0.9581, 0.3249], ["O", 0.8149, 0.0521, 0.8477], ["O", 0.7779, 0.7203, 0.2436], ["O", 0.7459, 0.7011, 0.9904], ["O", 0.1184, 0.6822, 0.9875], ["O", 0.8832, 0.2743, 0.8578], ["O", 0.1654, 0.9075, 0.9505], ["O", 0.0615, 0.3814, 0.7833], ["O", 0.4764, 0.8547, 0.9434], ["O", 0.0303, 0.276, 0.5628], ["Ge", 0.4625, 0.5604, 0.1404], ["Ge", 0.7572, 0.6503, 0.6081], ["O", 0.042, 0.7747, 0.7679], ["O", 0.3479, 0.9764, 0.7615], ["O", 0.4408, 0.1899, 0.0358], ["O", 0.8295, 0.3396, 0.4598], ["O", 0.6477, 0.2992, 0.0895], ["Ge", 0.1813, 0.4583, 0.7468], ["O", 0.6399, 0.198, 0.8073], ["Ge", 0.5727, 0.834, 0.6468], ["Ge", 0.3478, 0.9585, 0.6059], ["O", 0.1961, 0.8634, 0.3039], ["Ge", 0.5484, 0.8972, 0.0759], ["O", 0.3915, 0.6455, 0.0442], ["Ge", 0.3376, 0.5448, 0.3744], ["O", 0.5189, 0.3783, 0.6674], ["O", 0.3644, 0.2206, 0.2523], ["O", 0.7368, 0.6788, 0.7572], ["O", 0.0244, 0.7048, 0.2433], ["Ge", 0.5221, 0.2924, 0.7818], ["O", 0.8386, 0.0832, 0.43], ["O", 0.9571, 0.8777, 0.3855], ["Ge", 0.4498, 0.7238, 0.8623], ["O", 0.429, 0.4172, 0.1246], ["O", 0.9312, 0.8572, 0.9441], ["O", 0.2452, 0.4828, 0.8817], ["O", 0.4448, 0.591, 0.2859], ["Sm", 0.0867, 0.2465, 0.9159], ["O", 0.8584, 0.2986, 0.1702], ["O", 0.6777, 0.7667, 0.5612], ["Ge", 0.253, 0.6068, 0.9745], ["O", 0.0321, 0.9309, 0.1546], ["O", 0.6119, 0.5597, 0.1177], ["Ge", 0.2822, 0.1176, 0.7706], ["O", 0.0512, 0.4155, 0.2179], ["O", 0.5824, 0.7836, 0.1537], ["O", 0.2757, 0.3718, 0.6626], ["Ge", 0.3978, 0.3812, 0.5741], ["O", 0.9827, 0.4088, 0.984], ["O", 0.1424, 0.168, 0.7253], ["Ge", 0.7012, 0.6039, 0.8812], ["O", 0.4678, 0.9782, 0.1756]]}, "run_times": ["r²SCAN and HSE06 on the channel's crystal in our DFT code (4 atoms): 11 s on 16 vCPUs (Intel Xeon).", "melt, quench and vibrations of the glass with PET-MAD, 6 runs (112 atoms): 1,906 to 2,384 s each on 4 vCPUs (AMD EPYC).", "r²SCAN relaxation of the glass in our DFT code, 6 runs (112 atoms): 360 to 1,316 s each on 16 vCPUs (Intel Xeon).", "levels of the glass in our DFT code, once with HSE06 and twice with dielectric-dependent PBE0, 6 runs (112 atoms): 482 to 1,051 s each on 16 vCPUs (AMD EPYC, Intel Xeon).", "melt and quench of the insulator on the channel with PET-MAD, 10 runs (295 atoms): 1,240 to 2,036 s each on 16 vCPUs (AMD EPYC).", "r²SCAN relaxation of the stack in our DFT code, 10 runs (385 atoms): 496 to 1,455 s each on 16 vCPUs (Intel Xeon)."]}